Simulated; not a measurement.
{"subject": "A step of wet etching: the Si–Cl bond of SiCl₂(OH)–Cl, attacked in water by HF, with 3 further water molecules", "context": "The molecule can be a dissolved product of etching. The etchant is met in dilute HF. Clusters and etchants are crossed systematically, so this needn't be a workable etch, and one step's rate isn't a film's etch rate.", "cluster_smiles": "O[Si:1](Cl)(Cl)[Cl:2]", "etchant_smiles": "[FH:3]", "numbered_atoms": "1 is the centre, 2 leaves it, and 3 or an atom like it attacks. Protons on N, O, S and halogens are free to move, so the names are of the starting forms.", "total_charge": 0, "method": {"search": "A learned potential (OrbMol-v2), with a correction for the solvent that we fitted to DFT, searched at random for the complexes, intermediates and saddles, with protons passing directly or by way of the other molecules. It kept only paths on which the named etchant breaks the named bond, though a water may bind the centre too, and which leave the cluster's other bonds whole. So an attack by another of the molecules, on another bond or on a capping group may be faster. Most of that search ran on a quicker network that we taught to copy the potential, which then refined the lowest. All structures are closed shells, so no path by way of radicals, or of the solid's own electrons and holes, was searched.", "structures_and_vibrations": "B3LYP-D4 in PySCF, in a C-PCM continuum of water with SMD's radii (but at least 2 Å for metals), then converged the lowest candidates, followed each saddle downhill to both its ends by relaxations in short steps, and gave the vibrations, by differences of its forces. Its basis is def2-SVP on H to F, and def2-TZVP on heavier atoms without the main groups' f functions, with diffuse functions on N, chalcogens and halogens. Every structure, vibration and energy here is from DFT or beyond. ", "energies": "Final energies are single points by PySCF, in the def2-TZVPD basis with density fitting, in SMD's continuum of water at 25 °C, with SMD18's radii for Br and I and at least 2 Å for each metal. Elements past Kr have def2's scalar-relativistic core potentials, and there is no other relativity, no spin–orbit coupling and no counterpoise correction. The second continuum is C-PCM, with 1.2 times the van der Waals radii (1.32 Å for H, and at least 2.4 Å for metals) and no surface tensions. The values in a vacuum are on the same structures. There most ions with two or more negative charges don't bind their last electrons, which only the basis holds in. CCSD(T) is a composite estimate of its basis limit in a vacuum, with ωB97M-V's solvation energy added: Hartree–Fock in quadruple zeta, MP2's correlation extrapolated from triple and quadruple zeta (both by PySCF), and Psi4's DLPNO-CCSD(T) less its local MP2 in triple zeta, with its normal cut-offs, but for a tight one on pairs and looser ones on triples. The bases are jun-cc-pV(n+d)Z for H, B to F and Al to Cl, cc-pwCVnZ for the d block, and aug-cc-pwCVnZ less its highest diffuse shell for the heavier p block, with core potentials from Cu on. The d block's outer cores and the heavier p block's d shells are correlated, and other cores are frozen. On 14 small reactions of ours, the local approximation was 0.014 eV (0.6% of their mean size) from canonical CCSD(T) on average, and at most 0.04 eV (3%), and bound every complex a little too weakly.", "charges_and_bond_orders": "Charges, Wiberg's bond orders (both in intrinsic atomic orbitals) and frontier levels are ωB97M-V's in SMD. Atoms are numbered by their lines in that point's own structure, and angles are in degrees.", "free_energies": "A free energy adds to each method's energy the zero-point and thermal terms of a rigid rotor and harmonic oscillator, with Grimme's free-rotor entropy for soft modes, at 1 mol/L. Each state is the lowest arrangement that was found for it, with no symmetry number or entropy of conformers, so values are for one bond. Changes of conformer and of hydrogen bonds, the moves of protons away from an intermediate's centre or within the reactants' and products' complexes, and a metal's uptake of water are all taken to be fast.", "barriers_and_rates": "The barrier is the largest rise in free energy along the path, from the separate reactants, their complex, or any intermediate that is reached before that rise's top. B3LYP-D4, with estimated thermal terms, judges which minima off the path are so reached. But where such a minimum seemed deep enough to raise the barrier, and its way in lay within about 30 kJ/mol of that top, ωB97M-V at 25 °C settles it for all methods. Every method's barrier is along the path that is lowest by ωB97M-V, which needn't be its own lowest. Rates are Eyring's, with no tunnelling or recrossing. The continuum is that of pure water at 25 °C at every temperature, which is a rough stand-in for a hot or concentrated bath, and its own entropy is counted in the energy. Bringing molecules together costs a gas's entropy here, so a barrier from the separate reactants probably grows too fast with temperature, by roughly 15 kJ/mol in 100 K, and these rates give no reliable activation energy."}, "known_errors": "These calculations missed their check against measurements, in every method. On 31 measured rates of molecules in water, ωB97M-V's barriers are 13 kJ/mol (17%) off on average, which is over a hundredfold in rate. It orders 49 of 53 clearly different pairs of molecules' rates rightly, but its differences are about as far off as the measured ones are large. Against 19 etch rates of Si, Ge and their compounds, each taken as one site's barrier, it's 27 kJ/mol (30%) off, and orders only 16 of 21 clear pairs rightly, so it doesn't predict selectivities. Its 22 activation energies are 30 kJ/mol (51%) too low on average. No molecule tested an oxidation, fluoride's attack on Si, or any bond of Si or Ge but Si–O, and nothing tested HfO₂, ZrO₂, a low-k film or any III–V compound but AlN. In our own tests, three new searches in place of the one, with an earlier and less thorough way of following them up, moved 102 barriers by 4 kJ/mol (6%) on average, 13 of them by over 10, and by at most 26. Converging and vibrating the structures again in a triple-zeta basis on every atom moved 21 smaller cases' barriers by 1.2 kJ/mol (1.4%) on average, and by at most 4. The forces leave out the grid's response. Adding it, on a finer grid, moved 34 structures' free energies by 0.3 kJ/mol on average (0.4% of a typical barrier), and by at most 3.", "separate_reactants": {"about": "The zero of every level is the cluster alone at 1 mol/L, and the etchant together with its waters at 1 mol/L, each in the continuum.", "cluster": {"centre": "Si2", "centre's_charge": 1.42, "centre's_neighbours": [{"atoms": "Si2–Cl5", "group": "Cl, which leaves", "length_ang": 2.039, "bond_order": 0.89, "charge": -0.32, "hydrogen_bonds_accepted": 0}, {"atoms": "Si2–O1", "group": "OH", "length_ang": 1.613, "bond_order": 0.78, "charge": -0.89, "hydrogen_bonds_accepted": 0, "angle_from_the_leaving_atom": 106}, {"atoms": "Si2–Cl3", "group": "Cl", "length_ang": 2.047, "bond_order": 0.88, "charge": -0.33, "hydrogen_bonds_accepted": 0, "angle_from_the_leaving_atom": 109}, {"atoms": "Si2–Cl4", "group": "Cl", "length_ang": 2.047, "bond_order": 0.88, "charge": -0.33, "hydrogen_bonds_accepted": 0, "angle_from_the_leaving_atom": 109}], "highest_filled_eV": -11.583, "lowest_empty_eV": 0.456}, "etchant_with_its_waters": {"molecules": "HF + 3 H₂O", "highest_filled_eV": -11.694}}, "mechanism": "associative: the centre takes a new group, and the bond breaks afterwards", "lowest_path_found": [{"point": "the reactants' complex", "molecules": "SiHOCl₃ + HF + 3 H₂O", "free_energy_at_25_C_kJ_per_mol": {"ωB97M-V": 16.5, "PBE0-D3(BJ)": 10.6, "r²SCAN-D4": 10.3, "LC-ωPBE-D3(BJ)": 14.7, "CCSD(T)": 18.8, "ωB97M-V in C-PCM": 16.3}, "energy_without_thermal_terms_by_ωB97M-V_kJ_per_mol": -30.4, "centre": "Si2", "centre's_charge": 1.41, "centre's_neighbours": [{"atoms": "Si2–Cl5", "group": "Cl, which leaves", "length_ang": 2.053, "bond_order": 0.86, "charge": -0.34, "hydrogen_bonds_accepted": 0}, {"atoms": "Si2–O1", "group": "OH", "length_ang": 1.602, "bond_order": 0.81, "charge": -0.91, "hydrogen_bonds_accepted": 1, "angle_from_the_leaving_atom": 112}, {"atoms": "Si2–Cl3", "group": "Cl", "length_ang": 2.046, "bond_order": 0.89, "charge": -0.32, "hydrogen_bonds_accepted": 0, "angle_from_the_leaving_atom": 109}, {"atoms": "Si2–Cl4", "group": "Cl", "length_ang": 2.052, "bond_order": 0.87, "charge": -0.33, "hydrogen_bonds_accepted": 0, "angle_from_the_leaving_atom": 108}], "imaginary_modes_counted_as_real_per_cm": ["10i"]}, {"point": "saddle 1", "what": "Between the two ends of its descents, Si2–F6 forms, H11 moves from F6 to O7 and H12 moves from O7 to O8.", "unstable_mode_per_cm": "287i", "that_mode_mostly_changes": ["F6–H11", "O7–H11", "Si2–F6"], "free_energy_at_25_C_kJ_per_mol": {"ωB97M-V": 45.2, "PBE0-D3(BJ)": 48.7, "r²SCAN-D4": 41.7, "LC-ωPBE-D3(BJ)": 49.7, "CCSD(T)": 54.6, "ωB97M-V in C-PCM": 49.7}, "energy_without_thermal_terms_by_ωB97M-V_kJ_per_mol": -5.5, "centre": "Si2", "centre's_charge": 1.41, "centre's_neighbours": [{"atoms": "Si2–Cl5", "group": "Cl, which leaves", "length_ang": 2.073, "bond_order": 0.84, "charge": -0.35, "hydrogen_bonds_accepted": 0}, {"atoms": "Si2–O1", "group": "OH", "length_ang": 1.612, "bond_order": 0.81, "charge": -0.9, "hydrogen_bonds_accepted": 0, "angle_from_the_leaving_atom": 120}, {"atoms": "Si2–Cl3", "group": "Cl", "length_ang": 2.071, "bond_order": 0.84, "charge": -0.35, "hydrogen_bonds_accepted": 0, "angle_from_the_leaving_atom": 114}, {"atoms": "Si2–Cl4", "group": "Cl", "length_ang": 2.124, "bond_order": 0.76, "charge": -0.42, "hydrogen_bonds_accepted": 0, "angle_from_the_leaving_atom": 99}, {"atoms": "Si2–F6", "group": "F", "length_ang": 2.275, "bond_order": 0.18, "charge": -0.6, "hydrogen_bonds_accepted": 1, "angle_from_the_leaving_atom": 82}], "other_changing_bonds": [{"atoms": "F6–H11", "length_ang": 1.169, "bond_order": 0.38}, {"atoms": "O7–H11", "length_ang": 1.18, "bond_order": 0.44}]}, {"point": "intermediate 1", "what": "an adduct", "molecules": "SiHOCl₃F⁻ + H₃O⁺ + 2 H₂O", "free_energy_at_25_C_kJ_per_mol": {"ωB97M-V": -0.7, "PBE0-D3(BJ)": 1.6, "r²SCAN-D4": -3.3, "LC-ωPBE-D3(BJ)": 4.5, "CCSD(T)": 4.9, "ωB97M-V in C-PCM": 7.2}, "energy_without_thermal_terms_by_ωB97M-V_kJ_per_mol": -60.3, "centre": "Si2", "centre's_charge": 1.48, "centre's_neighbours": [{"atoms": "Si2–Cl5", "group": "Cl, which leaves", "length_ang": 2.284, "bond_order": 0.59, "charge": -0.53, "hydrogen_bonds_accepted": 0}, {"atoms": "Si2–O1", "group": "OH", "length_ang": 1.674, "bond_order": 0.68, "charge": -0.85, "hydrogen_bonds_accepted": 1, "angle_from_the_leaving_atom": 89}, {"atoms": "Si2–Cl3", "group": "Cl", "length_ang": 2.111, "bond_order": 0.8, "charge": -0.39, "hydrogen_bonds_accepted": 0, "angle_from_the_leaving_atom": 91}, {"atoms": "Si2–Cl4", "group": "Cl", "length_ang": 2.11, "bond_order": 0.81, "charge": -0.38, "hydrogen_bonds_accepted": 0, "angle_from_the_leaving_atom": 90}, {"atoms": "Si2–F6", "group": "F", "length_ang": 1.688, "bond_order": 0.49, "charge": -0.61, "hydrogen_bonds_accepted": 1, "angle_from_the_leaving_atom": 178}], "imaginary_modes_counted_as_real_per_cm": ["30i"]}, {"point": "saddle 2", "what": "Between the two ends of its descents, Si2–Cl5 breaks.", "unstable_mode_per_cm": "99i", "that_mode_mostly_changes": ["Si2–Cl5"], "free_energy_at_25_C_kJ_per_mol": {"ωB97M-V": 4.9, "PBE0-D3(BJ)": 5.8, "r²SCAN-D4": -0.3, "LC-ωPBE-D3(BJ)": 11.4, "CCSD(T)": 13.9, "ωB97M-V in C-PCM": 9.9}, "energy_without_thermal_terms_by_ωB97M-V_kJ_per_mol": -56.1, "centre": "Si2", "centre's_charge": 1.54, "centre's_neighbours": [{"atoms": "Si2–Cl5", "group": "Cl, which leaves", "length_ang": 2.609, "bond_order": 0.34, "charge": -0.64, "hydrogen_bonds_accepted": 1}, {"atoms": "Si2–O1", "group": "OH", "length_ang": 1.646, "bond_order": 0.73, "charge": -0.86, "hydrogen_bonds_accepted": 1, "angle_from_the_leaving_atom": 82}, {"atoms": "Si2–Cl3", "group": "Cl", "length_ang": 2.076, "bond_order": 0.85, "charge": -0.35, "hydrogen_bonds_accepted": 0, "angle_from_the_leaving_atom": 86}, {"atoms": "Si2–Cl4", "group": "Cl", "length_ang": 2.073, "bond_order": 0.85, "charge": -0.35, "hydrogen_bonds_accepted": 0, "angle_from_the_leaving_atom": 86}, {"atoms": "Si2–F6", "group": "F", "length_ang": 1.642, "bond_order": 0.55, "charge": -0.62, "hydrogen_bonds_accepted": 0, "angle_from_the_leaving_atom": 176}]}, {"point": "the products' complex", "molecules": "SiHOCl₂F + Cl⁻ + H₃O⁺ + 2 H₂O", "free_energy_at_25_C_kJ_per_mol": {"ωB97M-V": -27.0, "PBE0-D3(BJ)": -29.4, "r²SCAN-D4": -37.8, "LC-ωPBE-D3(BJ)": -21.4, "CCSD(T)": -23.2, "ωB97M-V in C-PCM": -21.7}, "energy_without_thermal_terms_by_ωB97M-V_kJ_per_mol": -84.0, "centre": "Si2", "centre's_charge": 1.65, "centre's_neighbours": [{"atoms": "Si2–Cl5", "group": "Cl, which leaves", "length_ang": 4.099, "bond_order": 0, "charge": -0.71, "hydrogen_bonds_accepted": 3}, {"atoms": "Si2–O1", "group": "OH", "length_ang": 1.593, "bond_order": 0.84, "charge": -0.91, "hydrogen_bonds_accepted": 0}, {"atoms": "Si2–Cl3", "group": "Cl", "length_ang": 2.039, "bond_order": 0.9, "charge": -0.33, "hydrogen_bonds_accepted": 0}, {"atoms": "Si2–Cl4", "group": "Cl", "length_ang": 2.036, "bond_order": 0.91, "charge": -0.32, "hydrogen_bonds_accepted": 0}, {"atoms": "Si2–F6", "group": "F", "length_ang": 1.609, "bond_order": 0.6, "charge": -0.56, "hydrogen_bonds_accepted": 1}], "imaginary_modes_counted_as_real_per_cm": ["26i"]}], "barrier": {"at_25_C_kJ_per_mol": {"ωB97M-V": 45.2, "PBE0-D3(BJ)": 48.7, "r²SCAN-D4": 41.7, "LC-ωPBE-D3(BJ)": 49.7, "CCSD(T)": 54.6, "ωB97M-V in C-PCM": 49.7}, "range_over_the_methods_kJ_per_mol": 12.9, "that_range_as_percent_of_ωB97M-V's_barrier": 29, "by_ωB97M-V_it_runs": "from the separate reactants to saddle 1", "its_parts_by_ωB97M-V_kJ_per_mol": {"energy_in_a_vacuum": 44.0, "the_continuum": -49.5, "zero_point_energy": 1.3, "thermal_enthalpy": 0.5, "minus_T_times_entropy": 48.9}, "the_same_rise_by_the_structures'_B3LYP-D4_kJ_per_mol": 51.6}, "rates": [{"celsius": 25, "barrier_by_ωB97M-V_kJ_per_mol": 45.2, "log10_of_the_rate_per_second_with_1_mol_per_L_of_etchant": {"ωB97M-V": 4.9, "PBE0-D3(BJ)": 4.3, "r²SCAN-D4": 5.5, "LC-ωPBE-D3(BJ)": 4.1, "CCSD(T)": 3.2, "ωB97M-V in C-PCM": 4.1}, "log10_of_the_dilute_rate_constant_from_the_separate_reactants_by_ωB97M-V_L_per_mol_s": 4.9}, {"celsius": 80, "barrier_by_ωB97M-V_kJ_per_mol": 54.9, "log10_of_the_rate_per_second_with_1_mol_per_L_of_etchant": {"ωB97M-V": 4.7, "PBE0-D3(BJ)": 4.2, "r²SCAN-D4": 5.3, "LC-ωPBE-D3(BJ)": 4.1, "CCSD(T)": 3.4, "ωB97M-V in C-PCM": 4.1}}], "net_reaction": {"about": "That bond's reaction with the neutral reagent, between separate molecules in the continuum with no explicit water, each at 1 mol/L but for water, which is pure. Against eight measured equilibria, ωB97M-V's net reactions are 28 kJ/mol (109%) too favourable for the four in which HF replaces a borate's OH, and 6 (47%) off on average for the rest. Against the NBS tables (Wagman et al., J. Phys. Chem. Ref. Data 11, Suppl. 2, 1982), ωB97M-V in SMD hydrates a lone HF 14 kJ/mol (43%) too weakly, and a water 4 kJ/mol (16%) too strongly, which by itself makes the side with HF too high.", "smiles": "F + O[Si](Cl)(Cl)Cl >> Cl + O[Si](F)(Cl)Cl", "free_energy_at_25_C_kJ_per_mol": {"ωB97M-V": -43.6, "PBE0-D3(BJ)": -36.7, "r²SCAN-D4": -46.9, "LC-ωPBE-D3(BJ)": -40.3, "CCSD(T)": -43.5, "ωB97M-V in C-PCM": -47.2}, "energy_without_thermal_terms_by_ωB97M-V_kJ_per_mol": -39.4}, "starts_in_the_search": 9018, "series": ["Si–Cl, with OH or Cl on the centre, in which what changes is the number of Cl groups on the centre", "SiCl₂(OH)–Cl with each etchant"], "structures_ang": {"the separate cluster": ["O 0.202 0.997 -0.883", "Si 0.105 -0.206 0.188", "Cl -0.834 -1.850 -0.591", "Cl -0.903 0.353 1.880", "Cl 2.024 -0.693 0.677", "H -0.593 1.399 -1.270"], "the reactants' complex": ["O -0.637 1.380 -0.188", "Si 0.419 2.149 -1.114", "Cl -0.429 2.415 -2.957", "Cl 0.924 3.985 -0.349", "Cl 2.154 1.075 -1.342", "F 1.264 -1.637 1.791", "O -0.015 0.709 2.186", "O 0.537 -2.512 -0.322", "O -1.582 -1.104 -1.119", "H -0.407 1.120 0.785", "H 0.966 -2.009 0.871", "H -0.791 0.558 2.749", "H 0.439 -0.162 2.120", "H -0.265 -2.002 -0.640", "H 1.216 -2.394 -1.005", "H -1.391 -0.201 -0.787", "H -2.403 -1.370 -0.678"], "saddle 1": ["O -0.382 1.768 -0.591", "Si 1.097 2.188 -0.105", "Cl 1.359 3.077 1.747", "Cl 1.327 3.900 -1.341", "Cl 2.743 1.105 -0.749", "F 0.819 0.360 1.219", "O 1.232 -1.828 0.473", "O -0.816 -2.281 -1.045", "O -2.073 -0.175 0.207", "H -0.889 1.018 -0.185", "H 1.035 -0.730 0.857", "H 0.463 -2.072 -0.150", "H 1.195 -2.444 1.224", "H -1.378 -1.546 -0.702", "H -0.640 -2.061 -1.973", "H -2.120 -0.374 1.156", "H -2.972 0.095 -0.041"], "intermediate 1": ["O -1.259 0.258 -1.063", "Si -1.874 -0.987 -0.127", "Cl -1.272 -1.184 1.886", "Cl -3.246 -2.395 -0.891", "Cl -3.596 0.380 0.491", "F -0.588 -1.963 -0.622", "O 2.121 -1.462 -0.271", "O 1.276 0.901 -0.725", "O 1.305 2.163 1.509", "H -1.801 1.064 -1.063", "H 1.248 -1.892 -0.377", "H 1.714 -0.018 -0.559", "H 2.684 -1.844 -0.963", "H 0.308 0.698 -0.922", "H 1.289 1.419 0.163", "H 1.033 3.091 1.416", "H 0.657 1.771 2.118"], "saddle 2": ["O 0.635 -1.659 0.322", "Si 0.050 -1.283 1.814", "Cl -0.612 0.632 2.263", "Cl -0.596 -2.773 3.102", "Cl -2.227 -1.590 0.578", "F 1.539 -1.099 2.481", "O -1.881 0.877 -1.329", "O 2.169 0.282 -0.899", "O 0.366 1.996 -1.200", "H -0.574 1.526 -1.216", "H 1.126 1.276 -1.083", "H -2.004 0.123 -0.701", "H -2.597 1.501 -1.127", "H 2.540 -0.015 -1.745", "H 1.729 -0.506 -0.503", "H 0.394 2.592 -0.430", "H -0.057 -1.879 -0.326"], "the products' complex": ["O -2.066 0.589 0.680", "Si -1.206 1.710 1.415", "Cl -0.281 1.057 3.111", "Cl -2.400 3.307 1.827", "Cl -1.183 -2.242 0.330", "F -0.032 2.270 0.468", "O 1.712 -1.149 0.822", "O -0.379 -0.691 -2.283", "O 1.542 0.442 -1.116", "H -1.771 -0.371 0.588", "H -0.698 -1.292 -1.566", "H 2.378 -1.843 0.689", "H 1.685 -0.202 -0.297", "H 0.836 -1.605 0.761", "H -0.101 -1.273 -3.009", "H 1.204 1.284 -0.754", "H 0.761 0.008 -1.666"]}, "run_times": ["search by a learned potential (OrbMol-v2) plus a model of solvation, 2 runs (11 to 17 atoms): 238 to 1,189 s each on 16 vCPUs (AMD EPYC).", "convergence of saddles, with the descents to their ends, by B3LYP-D4 in C-PCM water, in PySCF, 2 runs (17 atoms): 466 to 479 s each on 8 vCPUs (AMD EPYC, Intel Xeon).", "relaxation of the lowest candidates by B3LYP-D4 in C-PCM water, in PySCF, 3 runs (17 atoms): 311 to 383 s each on 8 vCPUs (AMD EPYC).", "vibrations by B3LYP-D4 in C-PCM water, in PySCF, 5 runs (17 atoms): 248 to 459 s each on 16 vCPUs (AMD EPYC, Intel Xeon).", "search by a learned potential (OrbMol-v2) plus a model of solvation, 4 runs (2 to 6 atoms): 9 to 148 s each on 4 vCPUs (AMD EPYC, Intel Xeon).", "relaxation of the lowest candidates by B3LYP-D4 in C-PCM water, in PySCF, 5 runs (2 to 11 atoms): 12 to 117 s each on 4 vCPUs (AMD EPYC).", "vibrations by B3LYP-D4 in C-PCM water, in PySCF, 5 runs (2 to 11 atoms): 7 to 113 s each on 4 vCPUs (AMD EPYC, Intel Xeon).", "def2-TZVPD single points in PySCF, in four functionals in SMD water, and in ωB97M-V also in C-PCM and a vacuum, 10 runs (2 to 17 atoms): 9 to 411 s each on 4 vCPUs (AMD EPYC, Intel Xeon)."]}